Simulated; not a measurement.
{"formula": "CuInS2", "space_group": "P-4m2", "property": "point defect", "of": {"defect": "In on S's site"}, "method": {"name": "HSE06 supercell at one k-point, with the atoms relaxed from where r²SCAN left them after a search in PBEsol, and corrected for its size, with r²SCAN's changes of energy in a larger supercell of 96 atoms", "program": "VASP 6.6.1, with our DFT code for the band gap and the permittivities, our DFT code for the step to the valence-band top and the gap's change on relaxing, and pydefect 0.10.1 for the correction", "known_error": "This sort of defect wasn't checked systematically, but donors' levels deeper than 0.1 eV were 0.3 eV from measured ones on average, and anion vacancies' 0.5 eV; those tests had no larger supercell and no relaxation in the hybrid. Any check of this hybrid's levels against measurement, here or in the notes, used r²SCAN's step from the supercell's highest filled level to the valence-band top. None was repeated with the hybrid's own step, which is used here. That step is calculated in our DFT code, and is taken to be the same in VASP."}, "notes": ["Charges from +1 to −3 were calculated, in a supercell of 48 atoms whose images lie 10.4 Å apart. There, at one mean-value k-point, away from Γ, VASP relaxed 22 defect structures with PBEsol, and then, with r²SCAN, the best at each charge that the defect held. A relaxation stops, often at its first step in the second functional, once it is predicted to gain under 4 meV more in the first or 8 meV in the second, and that gain is counted. One that runs out of steps may have up to 50 meV left. The size correction (after Kumagai and Oba) uses a static permittivity of 11.7 to 12.3 by axis. Across a direct gap of only 0.32 eV that permittivity may be too large, and so the correction too small.", "Only the nearest neighbours are listed, so longer bonds may be left out.", "The remaining notes are on the crystal's structure and ground state.", "r²SCAN puts Cu's and Ag's filled d levels too high, so such a compound's gap is typically 0.6 to 1.1 eV too narrow, and can close."], "caution": "Some of these results are doubtful; see the notes after them.", "values": {"host_band_gap_eV": 1.23, "stable_charges": [1, 0, -1], "transition_levels": [{"charges": "+1/0", "above_valence_band_eV": 0.83, "below_conduction_band_eV": 0.41}, {"charges": "0/-1", "above_valence_band_eV": 1.23, "below_conduction_band_eV": 0.01}], "capture_of_a_carrier": {"charge_before": 0, "captures": "hole", "zero_phonon_line_eV": 0.83, "relaxation_energy_eV": 0.28, "mean_phonon_energy_meV": 19, "huang_rhys_factor": 14.6, "classical_barrier_to_nonradiative_capture_eV": 0.27, "emission_peak_if_radiative_eV": 0.55, "emission_width_at_300_K_eV": 0.29}}, "structure": {"cell": {"a": 3.932, "c": 5.49}, "sites": [["Cu", "1a", 0, 0, 0], ["In", "1c", 0.5, 0.5, 0.5], ["S", "2g", 0, 0.5, 0.2222]], "relaxed_in": "r²SCAN", "starting_structure": "a calculated one from the Open Quantum Materials Database"}, "ground_state": {"method": "r²SCAN", "program": "our DFT code", "energy_above_hull_meV_per_atom": 0, "magnetic_order": "none"}, "notes_on_the_results": {"notes": ["VASP then relaxed the perfect cell and four of the defect's structures in HSE06, on the same lattice. The perfect cell's atoms moved by up to 0.04 Å, which gained 0.12 eV, and the defect's structures were given the same moves beforehand. The valence-band top is the perfect cell's highest level, moved by HSE06's own step from its k-point to the true top. The gap of 1.23 eV is HSE06's by our DFT code on r²SCAN's structure, plus the 0.11 eV by which relaxing widened it in the crystal's own cell. The step from the perfect cell's highest filled level to the valence-band top is 0.12 eV, by two HSE06 runs in our DFT code: the relaxed perfect supercell at its one k-point, and the crystal's own cell on a k-mesh, with its atoms given that part of the supercell's moves which keeps the crystal's symmetry. Having only one k-point shifts that level, usually downwards through the exact exchange, and counting the step from it cancels that error.", "With r²SCAN, VASP also relaxed the states that are stable or nearly so in a larger supercell, of 96 atoms whose images lie 13.5 Å apart, and corrected them likewise. That changed their energies by +0.10 eV at +1, +0.05 eV at 0 and +0.01 eV at −1. HSE06 wasn't run in that cell, and its energies at those charges are given the same changes.", "As the Fermi level rises through the gap, the defect's charge goes from +1 to 0, then −1. (+1/0) lies 0.83 eV above the valence-band top and 0.41 eV below the conduction-band bottom. (0/−1) lies 1.23 eV above the valence-band top and 0.01 eV below the conduction-band bottom.", "Counting from the valence-band top, the study from r²SCAN's energies, in HSE06's gap of 1.12 eV on r²SCAN's structure, has (+1/0) at 0.90 eV.", "At a charge of −1, it has 2 Cu at 2.64 Å and 2 In at 2.80 Å, where S had 2 Cu at 2.33 Å and 2 In at 2.47 Å, and lies 0.7 Å off the site. At a charge of 0, with one unpaired electron and 31% of the atoms' spin on one In, it has 2 Cu at 2.67 Å and 2 In at 2.74 Å, where S had 2 Cu at 2.33 Å and 2 In at 2.47 Å, and lies 0.5 Å off the site. At a charge of +1, it has 2 Cu at 2.72 Å and 2 In at 2.73 to 2.76 Å, where S had 2 Cu at 2.33 Å and 2 In at 2.47 Å, and lies 0.3 Å off the site.", "The defect's own relaxation in HSE06 gained 0.03 eV at +1, 0.02 eV at 0, 0.02 eV at −1 and 0.03 eV at −3.", "At a charge of 0 the defect can capture a hole from the valence-band top, which frees 0.83 eV. The atoms then move, by 4.3 amu^½ Å in mass-weighted distance, and give 0.28 eV to phonons, so the emission peaks at 0.55 eV. Of that relaxation, 0.06 eV is the correction for the cell's size, mostly for the ions' polarisation beyond it. The motion and its forces are only those within the cell. By the forces that set off that motion, the phonons' mean energy is 19 meV, and so the Huang–Rhys factor is 15. That makes the band 0.17 eV wide at half its height in the cold, and 0.29 eV at 300 K. The two states' parabolas cross 0.27 eV up, which is the classical barrier to capture without light. Any error in HSE06's gap passes into these energies. Stiff modes rule the phonons' mean energy, so the Huang–Rhys factor is a lower bound. In our one test, HSE06 put the emission of C in GaN 0.6 eV too low.", "The level (0/−1) lies so near the conduction-band bottom that the charge −1 may not be stable.", "Another form of this crystal is 1 meV per atom lower, so this one may be unstable to a distortion that this supercell can't hold."]}, "run_times": {"this_property": ["Our DFT code, r²SCAN single point (4 atoms, 96 k-points): 11 s on 4 vCPUs (AMD EPYC 7R43).", "Our DFT code, HSE06 single point with band energies (4 atoms, 245 k-points, bands at 4 k-points): 37 s on 16 vCPUs (AMD EPYC).", "Our DFT code, r²SCAN single point with band energies (4 atoms, 216 k-points, bands at 4 k-points): 7 s on 4 vCPUs (AMD EPYC).", "Our DFT code, r²SCAN DFPT Γ-point phonons, permittivity and Born charges with their ground state (4 atoms, 490 k-points, 5,415-point k-mesh for the density and further k-points of its own for the field's response): 2.0 min on 4 vCPUs (Intel Xeon Platinum 8488C).", "pydefect, finite-size charge corrections, 29 runs: 2 to 4 s each on 4 vCPUs, summing to 65 s.", "Our DFT code, HSE06 single point of the perfect supercell for the step to the valence-band top (48 atoms, 1 k-point): 19 s on 16 vCPUs (Intel Xeon).", "Our DFT code, HSE06 single point with band edges, on the relaxed atoms, for the step to the valence-band top (4 atoms, 245 k-points): 12 s on 16 vCPUs (Intel Xeon).", "Our DFT code, HSE06 single point with band edges for the step to the valence-band top (4 atoms, 245 k-points): 5 s on 16 vCPUs (Intel Xeon).", "Its runs, timed or not, include those on the perfect crystal, and the semilocal search for the defect's structures."]}}